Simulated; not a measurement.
{"formula": "Mg4B2S6O25", "space_group": "P-3", "property": "refractive index and optical absorption", "method": {"name": "r²SCAN by independent particles, moved to HSE06's gap, without excitons, local fields, phonons or spin–orbit coupling", "program": "dft", "known_error": "In our tests on 54 crystals with direct gaps over 1.2 eV, it missed the refractive index measured below the gap by 3% on average, while Abbe numbers were about a quarter too high, and absorption near the edge was often only half the measured."}, "notes": ["The onsets share the error of HSE06's gap. In our tests on 19 crystals other than halides to which it gave over 6 eV, HSE06 missed the measured gap, mostly an edge of absorption, by 0.65 eV on average, and was usually too narrow.", "The remaining notes are on the crystal's structure and ground state.", "The gap in r²SCAN is typically 20 to 30% too narrow, by our tests."], "values": {"refractive_index_at_long_wavelengths": 1.58, "electronic_permittivity": 2.5, "refractive_index_at_589_nm": 1.59, "refractive_index_at_589_nm_by_polarisation": {"across c": 1.59, "along c": 1.6}, "birefringence_at_long_wavelengths": 0.017, "birefringence_at_589_nm": 0.017, "abbe_number": 92, "onset_of_direct_absorption_at_1_per_μm_eV": 9.42, "onset_above_band_gap_eV": 1.2, "onset_of_direct_absorption_at_10_per_μm_eV": 10.21, "direct_absorption_at_589_nm_per_μm": 0, "efficiency_of_an_ideal_solar_cell_0.5_μm_thick_by_direct_absorption_percent": 0.0}, "structure": {"cell": {"a": 8.022, "c": 7.511}, "sites": [["Mg", "2d", "1/3", "2/3", 0.0464], ["Mg", "2d", "1/3", "2/3", 0.4469], ["B", "2c", 0, 0, 0.1798], ["S", "6g", 0.0405, 0.3529, 0.7481], ["O", "1a", 0, 0, 0], ["O", "6g", 0.0553, 0.864, 0.2622], ["O", "6g", 0.1224, 0.6089, 0.2468], ["O", "6g", 0.1561, 0.4235, 0.9092], ["O", "6g", 0.1523, 0.4325, 0.5869]], "relaxed_in": "r²SCAN", "starting_structure": "a calculated one from the Open Quantum Materials Database"}, "ground_state": {"method": "r²SCAN", "program": "dft", "energy_above_hull_meV_per_atom": 0, "magnetic_order": "none"}, "notes_on_the_results": {"notes": ["Every transition is moved up by 1.25 eV, which makes the least direct gap 8.22 eV, as in HSE06. That is also its band gap.", "The transition across r²SCAN's least direct gap, at Γ, is weak: its Kane energy 2|p|²/m is 0.04 eV, as a mean over polarisations (0.06 across c and 0.00 along c). That is summed over the 2 transitions within about 0.03 eV of the lowest. The first transition at that point whose mean Kane energy is 1 eV or more lies 1.92 eV higher.", "Direct absorption that is under 1 per μm, but can still matter in a thick piece, begins at the least direct gap of 8.22 eV.", "Some polarisation reaches 1 per μm at 9.36 eV, and at 9.49 eV all of them do, a spread of 0.13 eV. By axis, it is first reached at 9.49 eV across c and 9.36 eV along c.", "Up to 15 eV, the mean ε₂, smoothed, has peaks of 4.0 at 11.7 eV and 2.8 at 13.8 eV."]}, "run_times": {"this_property": ["HSE06 single point with band energies (37 atoms, 18 k-points, bands at 2 k-points): 60 s on 16 vCPUs (AMD EPYC).", "r²SCAN single point with independent-particle optics, 2 runs (37 atoms, 4×4×4 k-mesh): 23 s (1 k-point for the optics, 74 empty bands) and 8.7 min (109 empty bands) on 16 vCPUs (AMD EPYC).", "Together these used 2.7 vCPU-hours."]}}